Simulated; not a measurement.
{"formula": "Ni2Cu3Al", "space_group": "Cmmm", "property": "electric field gradients and quadrupole couplings", "method": {"name": "r²SCAN", "program": "our DFT code", "known_error": "In our tests on 74 crystals, 83 quadrupole couplings of various elements lay typically 10% from the measured ones, and within 25% four times in five, though small ones can be far off."}, "notes": ["The gradients are for atoms at rest. Vzz is the tensor's principal value of largest size. A coupling is the size of eQVzz/h, for the isotope's tabulated quadrupole moment Q (Stone, IAEA, INDC(NDS)-0833, 2021). A site's number counts its element's sites in the structure's order.", "The gradient at Ni is less sure than the known error says. In our repeats of gradients over 0.3 × 10²¹ V/m² that passed our other checks, our DFT code's and VASP's sizes differed by over a quarter at 17 of 48 sites of Ni and 12 of 44 of Ir, against 4% of all others."], "caution": "Some of these results are doubtful; see the notes after them.", "structure": {"cell": {"a": 3.676, "b": 10.554, "c": 3.505}, "sites": [["Ni", "4i", 0, 0.335, 0], ["Cu", "2a", 0, 0, 0], ["Cu", "4j", 0, 0.1694, 0.5], ["Al", "2c", 0.5, 0, 0.5]], "relaxed_in": "r²SCAN", "starting_structure": "a calculated one from the Alexandria database"}, "values": {"sites": {"Ni": {"Vzz_1e21_V_per_m2": -2.09, "asymmetry": 0.58, "isotope": "61Ni", "quadrupole_coupling_size_MHz": 8.2, "highest_NQR_line_MHz": 4.32}, "Cu1": {"Vzz_1e21_V_per_m2": 3.68, "asymmetry": 0.78, "Vzz_axis": "along c", "isotope": "63Cu", "quadrupole_coupling_size_MHz": 19.6, "highest_NQR_line_MHz": 10.7}, "Cu2": {"Vzz_1e21_V_per_m2": 1.88, "asymmetry": 0.95, "Vzz_axis": "along b", "isotope": "63Cu", "quadrupole_coupling_size_MHz": 10.0, "highest_NQR_line_MHz": 5.71}, "Al": {"Vzz_1e21_V_per_m2": 1.07, "asymmetry": 0.26, "isotope": "27Al", "quadrupole_coupling_size_MHz": 3.8, "highest_NQR_line_MHz": 1.13}}}, "ground_state": {"method": "r²SCAN", "program": "our DFT code", "energy_above_hull_meV_per_atom": 61, "magnetic_order": "none"}, "notes_on_the_results": {"notes": ["By Löwdin's projections, Cu1's d orbitals hold 9.73 electrons, and dxy + dx²−y² − (dxz + dyz)/2 − dz² is +0.01, with z along the axis of Vzz; Cu2's d orbitals hold 9.74 electrons, and dxy + dx²−y² − (dxz + dyz)/2 − dz² is +0.01, with z along the axis of Vzz. These counts move charge from anions to cations, so they compare only between sites with like neighbours, and to about 0.03 electron. A positive imbalance makes Vzz more positive, but uneven p orbitals, which aren't counted, often outweigh it.", "At Ni and Al, a coarser mesh of k-points may change the gradient by up to a quarter, or by 0.04 × 10²¹ V/m² where it is small.", "Where the asymmetry is near 1, Vzz's sign and axis say little."]}, "run_times": {"this_property": ["Our DFT code, r²SCAN single point with electric field gradients (6 atoms, 5,760 k-points): 20 s on 16 vCPUs (AMD EPYC).", "Our DFT code, r²SCAN single point with electric field gradients (6 atoms, 2,592 k-points): 35 s on 4 vCPUs (AMD EPYC).", "Our DFT code, r²SCAN single point (6 atoms, 1,350 k-points): 30 s on 4 vCPUs (AMD EPYC).", "Together these used 9.7 vCPU-minutes."]}}